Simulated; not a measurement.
{"formula": "Y2Be2GeO7", "space_group": "P-42_1m", "property": "electronic permittivity and Born charges", "method": {"name": "HSE06 perturbation theory, with the ions held, on the structure from r²SCAN", "program": "dft", "known_error": "In our tests of HSE06 on 19 crystals without moments, the electronic permittivity was typically 2% from the measured one, and at worst 35% too low."}, "notes": ["The indices and the reflectance, at normal incidence, hold well below the gap and above the vibrations, and the polarisability is by Clausius and Mossotti's relation. A single permittivity is a mean over directions, and the single index and the reflectance follow from the mean electronic permittivity. The principal indices are listed lowest first, and the birefringence is their spread.", "Tensors have x along a and y in the plane of a and b, and a Born tensor is that of the atom at its site's listed position, with a row for each direction of the field. An element's sites are numbered in the structure's order.", "The structure's stability wasn't tested in HSE06.", "The remaining notes are on the crystal's structure and ground state.", "The gap in r²SCAN is typically 20 to 30% too narrow, by our tests."], "structure": {"cell": {"a": 7.393, "c": 4.785}, "sites": [["Y", "4e", 0.1585, 0.6585, 0.4949], ["Be", "4e", 0.3648, 0.8648, 0.0479], ["Ge", "2a", 0, 0, 0], ["O", "2c", 0, 0.5, 0.8138], ["O", "4e", 0.3577, 0.8577, 0.7182], ["O", "8f", 0.0814, 0.1711, 0.7842]], "relaxed_in": "r²SCAN", "starting_structure": "a measured one from the Crystallography Open Database"}, "values": {"electronic_permittivity": 3.4, "refractive_index": 1.84, "principal_refractive_indices": [1.819, 1.855, 1.855], "birefringence": 0.036, "reflectance_below_the_gap": 0.088, "electronic_polarisability_Å3_per_formula_unit": 13.9, "electronic_permittivity_tensor": [[3.44, 0, 0], [0, 3.44, 0], [0, 0, 3.31]], "born_charges_e": [{"site": "Y", "mean": 3.73, "tensor": [[3.85, 0.32, -0.08], [0.32, 3.85, -0.08], [-0.28, -0.28, 3.49]]}, {"site": "Be", "mean": 1.79, "tensor": [[1.69, -0.05, -0.03], [-0.05, 1.69, -0.03], [0.14, 0.14, 2.0]]}, {"site": "Ge", "mean": 3.39, "tensor": [[3.42, 0.1, 0], [-0.1, 3.42, 0], [0, 0, 3.34]]}, {"site": "O1", "mean": -2.13, "tensor": [[-2.12, 0.07, 0], [0.07, -2.12, 0], [0, 0, -2.13]]}, {"site": "O2", "mean": -2.18, "tensor": [[-2.13, -0.21, 0], [-0.21, -2.13, 0], [0, 0, -2.28]]}, {"site": "O3", "mean": -1.99, "tensor": [[-1.94, -0.2, 0.25], [-0.14, -2.12, 0.19], [0.23, 0.25, -1.91]]}]}, "ground_state": {"method": "r²SCAN", "program": "dft", "energy_above_hull_meV_per_atom": 0, "magnetic_order": "none"}, "run_times": {"this_property": ["HSE06 single point (24 atoms, 8 k-points): 13 s on 16 vCPUs (Intel Xeon).", "HSE06 DFPT permittivity and Born charges with their ground state (24 atoms, 8 k-points, further k-points of its own for the field's response): 58 s on 16 vCPUs (Intel Xeon).", "Together these used 19 vCPU-minutes."]}}